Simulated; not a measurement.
{"formula": "Gd2NBr3", "space_group": "P-1", "property": "magnetic ordering temperature, exchange couplings and magnons", "method": {"name": "r²SCAN+rVV10 fit to collinear orders' energies, with a classical Monte Carlo", "program": "The DFT code and UppASD 6.0.2", "known_error": "Our tests had too few crystals with such spins to give its error."}, "notes": ["These values belong to the calculated collinear order, which may well not be the real one, and another order would have others.", "The couplings are from the energies of collinear orders, with the relaxed crystal held. 34 runs were made, in cells of up to 48 atoms. The k-meshes have 8 to 18 points.", "The Curie–Weiss temperature is much rougher than an ordering temperature, and can have the wrong sign where couplings compete.", "A coupling's neighbours are the number of such pairs that an atom of its first site has, on average.", "With the same couplings, quantum spins S would have mean-field and Curie–Weiss temperatures (S + 1)/S times as large as these classical ones.", "The model leaves out the spins' dipolar energy, which matters where they order at a few kelvin.", "An element's sites are numbered as they come in the structure.", "The remaining notes are on the crystal's structure and ground state.", "The gap of a halide in r²SCAN+rVV10 is typically 25 to 35% too narrow, by our tests.", "r²SCAN+rVV10 can choose the wrong magnetic order, or give one to a crystal that really has none."], "caution": "Some of these results are doubtful; see the notes after them.", "values": {"curie_temperature_K": 1.3, "mean_field_temperature_K": 7.0, "curie_weiss_temperature_K": -15, "model_keeps_the_order": null, "magnon_bandwidth_meV": null, "mean_spins_with_what_they_induce_μB": {"Gd1": 7.0, "Gd2": 7.0, "Gd3": 7.0, "Gd4": 7.0}, "chief_couplings": [{"pair": "Gd2–Gd4", "distance_Å": 3.33, "neighbours": 1, "spins": "parallel", "J_meV": -1.31}, {"pair": "Gd3–Gd3", "distance_Å": 3.38, "neighbours": 1, "spins": "parallel", "J_meV": -1.08}, {"pair": "Gd3–Gd3", "distance_Å": 5.36, "neighbours": 1, "spins": "parallel", "J_meV": 0.13}, {"pair": "Gd1–Gd1", "distance_Å": 3.43, "neighbours": 1, "spins": "parallel", "J_meV": -1.49}, {"pair": "Gd1–Gd4", "distance_Å": 3.74, "neighbours": 1, "spins": "opposed", "J_meV": -0.49}, {"pair": "Gd1–Gd4", "distance_Å": 3.86, "neighbours": 1, "spins": "opposed", "J_meV": -0.6}, {"pair": "Gd1–Gd4", "distance_Å": 4.68, "neighbours": 1, "spins": "opposed", "J_meV": -0.03}, {"pair": "Gd3–Gd4", "distance_Å": 3.78, "neighbours": 1, "spins": "opposed", "J_meV": -0.56}, {"pair": "Gd3–Gd4", "distance_Å": 3.82, "neighbours": 1, "spins": "opposed", "J_meV": -0.75}, {"pair": "Gd1–Gd2", "distance_Å": 3.82, "neighbours": 1, "spins": "opposed", "J_meV": -0.68}, {"pair": "Gd1–Gd2", "distance_Å": 3.87, "neighbours": 1, "spins": "opposed", "J_meV": -0.84}, {"pair": "Gd1–Gd2", "distance_Å": 5.6, "neighbours": 1, "spins": "opposed", "J_meV": 0.04}, {"pair": "Gd2–Gd3", "distance_Å": 3.83, "neighbours": 1, "spins": "opposed", "J_meV": -0.8}, {"pair": "Gd2–Gd3", "distance_Å": 3.83, "neighbours": 1, "spins": "opposed", "J_meV": -0.6}, {"pair": "Gd2–Gd3", "distance_Å": 5.92, "neighbours": 1, "spins": "opposed", "J_meV": -0.16}, {"pair": "Gd2–Gd2", "distance_Å": 4.77, "neighbours": 1, "spins": "parallel", "J_meV": 0.14}, {"pair": "Gd1–Gd3", "distance_Å": 4.81, "neighbours": 1, "spins": "parallel", "J_meV": 0.2}]}, "structure": {"cell": {"a": 8.231, "b": 8.338, "c": 10.264, "alpha": 107.25, "beta": 103.84, "gamma": 99.24}, "sites": [["Gd", "2i", 0.0725, 0.4182, 0.3566], ["Gd", "2i", 0.2002, 0.2571, 0.6742], ["Gd", "2i", 0.3443, 0.5789, 0.0596], ["Gd", "2i", 0.4073, 0.6601, 0.7291], ["N", "2i", 0.1529, 0.4773, 0.5934], ["N", "2i", 0.4023, 0.4721, 0.8521], ["Br", "2i", 0.035, 0.6394, 0.1731], ["Br", "2i", 0.0731, 0.0698, 0.3629], ["Br", "2i", 0.2237, 0.8167, 0.9113], ["Br", "2i", 0.2255, 0.2558, 0.1122], ["Br", "2i", 0.4291, 0.656, 0.4364], ["Br", "2i", 0.4546, 0.0547, 0.7418]], "relaxed_in": "r²SCAN+rVV10", "starting_structure": "a measured one from the Crystallography Open Database"}, "ground_state": {"method": "r²SCAN+rVV10", "program": "dft", "energy_above_hull_meV_per_atom": 0, "magnetic_order": "ferrimagnetic", "kind_of_order_is_decided_in_this_method": false}, "notes_on_the_results": {"notes": ["They are fitted to E = −Σ J e·e over pairs of unit vectors, so a positive J favours parallel spins. There are 21 couplings, out to 5.9 Å, which take in those of longer bonds. Of the couplings, 4 are too small to tell from none, and taken as none. The fit misses the energies by 0.02 meV per spin, where those energies span 2.8 meV per spin.", "All of one atom's couplings add up to: Gd1 +1.32, Gd2 +1.87, Gd3 +2.12, Gd4 +1.12 meV. In such a sum each counts as positive where it favours this order. In the model, parallel spins lie 2.7 meV per spin above this order, with the structure held.", "Cooled in UppASD, the model ends in a spiral or canted state, 0.01 meV per spin below this order. That gain is 0.9% of the cooled state's energy. In that state the Gd2–Gd4 pairs at 3.33 Å that are parallel in this order have a mean cosine of +0.52, and the Gd1–Gd1 pairs at 3.43 Å that are parallel in this order have a mean cosine of +0.25. The gain is under twice what the fit misses its own energies by, so it doesn't show which state is really lower.", "In a classical Monte Carlo (UppASD) the cooled state orders at 1.3 K, against 7.0 K in mean field. That state isn't the collinear order that was calculated, but is nearly level with it and has no net moment either, so its temperatures are taken for the crystal's. Couplings that oppose this order cancel 45% of those that favour it. The Monte Carlo's figure is sensitive to errors in that share.", "The remaining notes are on the crystal's structure and ground state.", "The magnetic order is undecided, since the lowest states are too close to rank with confidence. Its opposed Gd moments are equal, as in an antiferromagnet, and it counts as ferrimagnetic only because no symmetry relates their sites."]}, "run_times": {"this_property": ["r²SCAN+rVV10 single point, 34 runs (spin-polarised): from 16 s (24 atoms, 18 k-points) to 57 s (48 atoms, 12 k-points) on 16 vCPUs, summing to 18 min.", "UppASD, classical Heisenberg Monte Carlo temperature scan with the model's ground state (8 spins and 30 couplings per cell, supercells of some thousands of spins): 31 s on 16 vCPUs (AMD EPYC).", "Together these used 5.1 vCPU-hours."]}}